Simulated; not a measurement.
{"formula": "Pd3Bi2Sb2", "space_group": "C2/m", "property": "Mössbauer parameters", "of": {"nucleus": "121Sb"}, "method": {"name": "r²SCAN", "program": "dft", "known_error": "In our tests its isomer shifts missed 16 measured ones by 0.5 mm/s on average, and its quadrupole couplings missed 83 measured ones of various elements, three of them Sb's, by 10% in the median."}, "notes": ["The parameters are for atoms at rest. Velocities are for the γ ray of 37.13 keV. The coupling is eQVzz, for the ground level's tabulated quadrupole moment Q of −543 mb (Stone, IAEA, INDC(NDS)-0833, 2021).", "The isomer shift is against InSb, from the density at the nucleus by a straight line that is fitted to the measured shifts of 16 sites. In our tests that line put InSb itself at +0.47 mm/s, and not at zero. How well it ranks similar crystals hasn't been tested.", "Spin–orbit coupling is left out, which can move the gradients at and beside Bi and Sb. In our tests it moved some heavy elements' by next to nothing, and Bi's in Bi₂Se₃ by over half."], "structure": {"cell": {"a": 13.686, "b": 4.265, "c": 5.575, "beta": 98.51}, "sites": [["Pd", "2a", 0, 0, 0], ["Pd", "4i", 0.2114, 0, 0.8101], ["Bi", "4i", 0.4325, 0, 0.251], ["Sb", "4i", 0.1764, 0, 0.2963]], "relaxed_in": "r²SCAN", "starting_structure": "a calculated one from the Alexandria database"}, "values": {"sites": {"Sb": {"isomer_shift_mm_per_s": -1.71, "quadrupole_coupling_mm_per_s": 2.48, "Vzz_1e21_V_per_m2": -5.66, "asymmetry": 0.37, "Vzz_axis": "at 65° to its shortest bond (to Pd)"}}}, "ground_state": {"method": "r²SCAN", "program": "dft", "energy_above_hull_meV_per_atom": 70, "magnetic_order": "none"}, "notes_on_the_results": {"notes": ["By Löwdin's projections, Sb's valence shell holds 1.76 s and 3.25 p electrons, of which the p orbital along the axis of Vzz holds 1.12 electrons, and the two across it 1.06 each on average. These counts move charge from anions to cations, so they compare only between sites with like neighbours, and to about 0.03 electron. In our tests an imbalance of under 0.2 electron followed the gradient poorly. In a few test crystals an s electron was worth about −19 mm/s of shift, and a p electron +1."]}, "run_times": {"this_property": ["r²SCAN single point with electric field gradients, 2 runs (7 atoms): 10 s (1,200 k-points) and 36 s (2,880 k-points) on 16 vCPUs (AMD EPYC).", "r²SCAN single point (7 atoms, 576 k-points): 14 s on 16 vCPUs (AMD EPYC).", "Together these used 16 vCPU-minutes."]}}